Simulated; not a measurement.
{"formula": "K4Ge(P2S6)2", "space_group": "C2/c", "property": "a calculation that gave no result", "of": "the gap in a hybrid that is tuned to an exact condition in this crystal", "method": {"name": "an optimally tuned hybrid, starting from the crystal as relaxed in r²SCAN+rVV10", "program": "Our DFT code; Quantum ESPRESSO 7.5 and the patched development version 8.0dev_s227 for the tuning; Wannier90 4.0.3", "in_general": "It is a PBE-based variant of Wing et al.'s hybrid (arXiv:2012.03278). Exact exchange has a share 1/ε∞ at long range. At short range it is tuned until removing an electron from a valence Wannier function costs its level's depth. Elements beyond Ni bring spin–orbit coupling. On 16 simple solids' measured cells, ours missed measured gaps by 0.13 eV on average, 0.4 at worst, allowing for omitted zero-point motion. Quantum ESPRESSO gives the energies, Wannier90 the function, pydefect the images' term and our DFT code the bands. Our own scripts find the share and the function's level and spread, and take spin–orbit coupling and off-mesh edges from a simpler hybrid."}, "notes": ["Its times may leave out other runs that it had begun."], "structure": {"cell": {"a": 11.992, "b": 7.764, "c": 23.176, "beta": 99.81}, "sites": [["K", "8f", 0.0972, 0.0883, 0.1857], ["K", "8f", 0.1845, 0.4766, 0.545], ["Ge", "4e", 0, 0.541, 0.25], ["P", "8f", 0.0963, 0.2844, 0.8748], ["P", "8f", 0.1494, 0.437, 0.3839], ["S", "8f", 0.0409, 0.2999, 0.4199], ["S", "8f", 0.0678, 0.323, 0.6789], ["S", "8f", 0.0789, 0.2067, 0.9532], ["S", "8f", 0.1444, 0.3748, 0.2918], ["S", "8f", 0.1915, 0.1484, 0.8289], ["S", "8f", 0.1906, 0.0686, 0.5777]], "relaxed_in": "r²SCAN+rVV10", "starting_structure": "a measured one from the Crystallography Open Database"}, "notes_on_the_results": {"notes": ["The electrons did not reach self-consistency in the tuning's supercell."]}, "run_times": {"this_calculation": ["Our DFT code, r²SCAN DFPT permittivity and Born charges with their ground state (42 atoms, 15 k-points, further k-points of its own for the field's response): 62 s on 16 vCPUs (AMD EPYC)."]}}